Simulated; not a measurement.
{"formula": "Mn4AlSnC2", "space_group": "P-6m2", "property": "magnetic ground state among collinear orders", "method": {"name": "r²SCAN", "program": "dft", "known_error": "On metals of V to Ni other than oxides and halides in our tests, it told rightly whether a magnet has a net moment or is an antiferromagnet in 82 of 96, made strong magnets' net moments 14% too large on average, and gave moments to 13 of 22 that have no magnetic order. Its competing phases and elements may have used any of our builds. Put on one zero, their energies agreed within 0.13 meV per atom in nine of ten, but about one magnetic run in fifty ended in another state."}, "notes": ["The moments are spins alone, and a site's is that within a sphere whose radius is about 0.4 of its atom's shortest bond.", "A label such as Mn1 counts that element's sites, in the structure's order.", "The values with spin–orbit coupling rest on a further run, with no atom moved and the spins started along c. All the others leave it out.", "r²SCAN puts grey tin, the reference for Sn, about 0.1 eV per atom too far below white tin, the metal (against the real difference in Mehl et al., arXiv:2010.07168). So a metal's formation energy can be about 0.1 eV too high for each Sn atom, as our fit to measured intermetallics also finds, with a wide scatter. That changes its energy above the hull only where elemental Sn is a competing phase.", "Plain r²SCAN's moments in the antiferromagnetic metals that we tested were about right where the measured ones are large, but 1 to 2 μB too high where those are about 2 μB or less. Plain r²SCAN also gives moments, small or large, to many metals that have no magnetic order."], "caution": "Some of these results are doubtful; see the notes after them.", "values": {"magnetic_order": "antiferromagnetic", "kind_of_order_is_decided_in_this_method": true, "net_moment_μB_per_formula_unit": 0.0, "site_moments_μB": {"Mn1": [2.54, -2.54], "Mn2": [2.38, -2.38], "C": [0.29, -0.29]}, "with_spin_orbit": {"sizes_of_spin_moments_μB": {"Mn": {"from": 2.38, "to": 2.54}, "C": 0.29}}, "without_it_on_the_same_k_points": {"sizes_of_spin_moments_μB": {"Mn": {"from": 2.38, "to": 2.55}, "C": 0.29}}, "list_of_orders": [{"order": "the ground state's order (spins opposed in none of the Mn1–Mn2 pairs at 2.70 Å, all of the Mn2–Mn2 pairs at 4.14 Å and none of the Mn1–Mn1 pairs at 4.64 Å)", "energy_meV_per_magnetic_atom": -9.9}, {"order": "parallel spins", "energy_meV_per_magnetic_atom": 0}, {"order": "spins opposed in half of the Mn1–Mn2 pairs at 2.70 Å, all of the Mn2–Mn2 pairs at 4.14 Å and none of the Mn1–Mn1 pairs at 4.64 Å", "energy_meV_per_magnetic_atom": 14.0}, {"order": "spins opposed in all of the Mn1–Mn2 pairs at 2.70 Å, all of the Mn2–Mn2 pairs at 4.14 Å and all of the Mn1–Mn1 pairs at 4.64 Å", "energy_meV_per_magnetic_atom": 32}]}, "structure": {"cell": {"a": 2.978, "c": 12.902}, "sites": [["Mn", "2g", 0, 0, 0.32], ["Mn", "2h", "1/3", "2/3", 0.1614], ["Al", "1a", 0, 0, 0], ["Sn", "1d", "1/3", "2/3", 0.5], ["C", "2i", "2/3", "1/3", 0.2403]], "relaxed_in": "r²SCAN", "starting_structure": "a calculated one from the Open Quantum Materials Database"}, "ground_state": {"method": "r²SCAN", "program": "dft", "energy_above_hull_meV_per_atom": 105}, "notes_on_the_results": {"notes": ["By their coarse meshes of k-points, the list's energies can be several meV off.", "Spins are parallel out to 4.00 Å, and opposed in all of the Mn2–Mn2 pairs at 4.16 Å and in none of the Mn1–Mn1 pairs at 4.64 Å.", "This is the lowest state found from 24 collinear starts. The list's distances and energies, per Mn, are from rougher runs with fewer k-points, on the structure relaxed from parallel spins. With the two compared states relaxed and with the full k-points, this state lies 11.1 meV per Mn below parallel spins. The list leaves out further states, from +22 up."]}}